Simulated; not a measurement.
{"formula": "Mn2P2S7", "space_group": "C2", "property": "magnetic ground state among collinear orders", "method": {"name": "r²SCAN", "program": "dft", "known_error": "On insulators without a U in our tests, it told rightly whether a magnet has a net moment or is an antiferromagnet in 124 of 135, missed measured ordered moments by 0.4 μB on average, and gave an order to 9 of 22 that really have none. Its competing phases and elements may have used any of our builds. Put on one zero, their energies agreed within 0.13 meV per atom in nine of ten, but about one magnetic run in fifty ended in another state."}, "notes": ["The moments are spins alone, and a site's is that within a sphere whose radius is about 0.4 of its atom's shortest bond."], "caution": "Some of these results are doubtful; see the notes after them.", "values": {"magnetic_order": "antiferromagnetic", "kind_of_order_is_decided_in_this_method": true, "net_moment_μB_per_formula_unit": 0.0, "site_moments_μB": {"Mn": [4.17, -4.17]}, "list_of_orders": [{"order": "spins opposed in none of the other Mn–Mn pairs at 4.24 Å, all of the bridged Mn–Mn pairs at 4.25 Å and all of the Mn–Mn pairs at 6.35 Å", "energy_meV_per_magnetic_atom": -43}, {"order": "the ground state's order (spins opposed in none of the other Mn–Mn pairs at 4.24 Å, all of the bridged Mn–Mn pairs at 4.25 Å and none of the Mn–Mn pairs at 6.35 Å)", "energy_meV_per_magnetic_atom": -43}, {"order": "spins opposed in all of the other Mn–Mn pairs at 4.24 Å, all of the bridged Mn–Mn pairs at 4.25 Å and none of the Mn–Mn pairs at 6.35 Å", "energy_meV_per_magnetic_atom": -35}, {"order": "parallel spins", "energy_meV_per_magnetic_atom": 0}]}, "structure": {"cell": {"a": 10.71, "b": 5.809, "c": 8.414, "beta": 106.9}, "sites": [["Mn", "4c", 0.1974, 0, 0.6495], ["P", "4c", 0.0842, 0.97, 0.2063], ["S", "2a", 0, 0.1929, 0], ["S", "4c", 0.0414, 0.7604, 0.7294], ["S", "4c", 0.1407, 0.2232, 0.3898], ["S", "4c", 0.2306, 0.8027, 0.1524]], "relaxed_in": "r²SCAN", "starting_structure": "a calculated one from the Open Quantum Materials Database"}, "ground_state": {"method": "r²SCAN", "program": "dft", "energy_above_hull_meV_per_atom": 54}, "notes_on_the_results": {"notes": ["By their coarse meshes of k-points, the list's energies can be several meV off.", "Spins are opposed in all of the Mn–Mn pairs at 4.21 Å and in none at 4.25 Å.", "This is the lowest state found from nine collinear starts. The list's distances and energies, per Mn, are from rougher runs with fewer k-points, on the structure relaxed from parallel spins. With the two compared states relaxed and with the full k-points, this state lies 45 meV per Mn below parallel spins. The list leaves out further states, from −35 up.", "Without a U, the gap in r²SCAN of a compound with moments on an open d shell can be several times too narrow."]}}